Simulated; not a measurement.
{"formula": "Ba2TiVO6", "space_group": "I4/mmm", "property": "refractive index and optical absorption", "method": {"name": "r²SCAN+U by independent particles, moved to HSE06's gap, without excitons, local fields, phonons or spin–orbit coupling", "program": "dft", "known_error": "We have no test on magnets, and in our tests on 54 other crystals with direct gaps over 1.2 eV, it missed the refractive index measured below the gap by 3% on average."}, "notes": ["HSE06 can hold up moments and open a false gap in a compound that is really a metal, as many with one d electron or a mixed valence are.", "The onsets share the error of HSE06's gap. In our tests on seven magnetic oxides of Ti or V, HSE06's gap was 0.9 to 2.2 eV wider than the measured one.", "The remaining notes are on the crystal's structure and ground state.", "r²SCAN+U can choose the wrong magnetic order, or give one to a crystal that really has none.", "A U can give moments to a compound with one d electron that really has none, as it does the metal SrVO₃, and VO₂, whose ions really pair."], "caution": "Some of these results are doubtful; see the notes after them.", "values": {"refractive_index_at_long_wavelengths": 2.32, "electronic_permittivity": 5.38, "refractive_index_at_589_nm": 2.43, "refractive_index_at_589_nm_by_polarisation": {"across c": 2.4, "along c": 2.49}, "birefringence_at_long_wavelengths": 0.071, "birefringence_at_589_nm": 0.09, "abbe_number": null, "onset_of_direct_absorption_at_1_per_μm_eV": 3.2, "onset_above_band_gap_eV": 1.17, "onset_of_direct_absorption_at_10_per_μm_eV": 3.83, "direct_absorption_at_589_nm_per_μm": 0, "efficiency_of_an_ideal_solar_cell_0.5_μm_thick_by_direct_absorption_percent": 2.5}, "structure": {"cell": {"a": 5.67, "c": 7.851}, "sites": [["Ba", "4d", 0, 0.5, 0.25], ["Ti", "2a", 0, 0, 0], ["V", "2b", 0, 0, 0.5], ["O", "4e", 0, 0, 0.263], ["O", "8h", 0.2454, 0.2454, 0]], "relaxed_in": "r²SCAN+U (U = 1.4 eV on Ti and 1 eV on V)", "starting_structure": "a calculated one from the Alexandria database"}, "ground_state": {"method": "r²SCAN+U", "program": "dft", "energy_above_hull_meV_per_atom": 46, "magnetic_order": "antiferromagnetic"}, "notes_on_the_results": {"notes": ["Every transition is moved up by 1.32 eV, which makes the least direct gap 2.03 eV, as in HSE06. That is also its band gap.", "The transition across r²SCAN+U's least direct gap is forbidden or nearly so: its Kane energy 2|p|²/m is under 0.01 eV. The first transition at that point whose mean Kane energy is 1 eV or more lies 2.09 eV higher.", "Direct absorption that is under 1 per μm, but can still matter in a thick piece, begins at the least direct gap of 2.03 eV.", "Some polarisation reaches 1 per μm at 3.16 eV, and at 3.35 eV all of them do, a spread of 0.18 eV. By axis, it is first reached at 3.25 eV across c and 3.16 eV along c.", "Up to 9 eV, the mean ε₂, smoothed by 0.1 eV, has peaks of 5.0 at 4.0 eV, 4.7 at 4.7 eV, 8.7 at 5.8 eV and 3.6 at 8.1 eV.", "The mean index rises by 0.0995 from 656 to 486 nm, for an Abbe number of 14.4, which doesn't count, since the crystal absorbs at or near those wavelengths.", "Sunlight (AM1.5G) offers 13.9 mA/cm² above the band gap of 2.03 eV, of which a film 500 nm thick on a mirror, with no reflection at its front, absorbs 1.6. With only the radiative loss of a perfect absorber with that gap, a film's efficiency would be 2.5%. That is as uncertain as the absorption near the edge.", "The shift exceeds the gap that it corrects, so the strength of the absorption near the edge is uncertain. Where that absorption is strong, the index is uncertain too, even at long wavelengths. In a magnet one shift for all transitions is crude, and those within an ion's own shell, which colour many such crystals, are missing.", "The order of its spins splits polarisations that the given structure makes alike, so the spread of the onsets is unsure, and the birefringence may owe something to that order.", "The remaining notes are on the crystal's structure and ground state.", "The lowest calculated mixture of competing phases rests on the fitted energy of V, with which that metal's compounds are usually off by 0.1 eV for each of its atoms, and seldom by over 0.3. Alloys and other metal-rich compounds of V are left out in r²SCAN+U, and one of them might lower the mixture."]}, "run_times": {"this_property": ["HSE06 single point with band energies (20 atoms, 32 k-points, bands at 2 k-points, spin-polarised): 46 s on 16 vCPUs (AMD EPYC).", "r²SCAN+U single point with independent-particle optics, 2 runs (20 atoms, 192 k-points, spin-polarised): 38 s (1 k-point for the optics, 66 empty bands) and 18 min (97 empty bands, k·p interpolation between the k-points) on 16 vCPUs (AMD EPYC).", "Together these used 5.2 vCPU-hours."]}}